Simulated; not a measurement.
{"formula": "Bi4GeTe6S", "space_group": "P-3m1", "property": "Seebeck coefficient against doping and temperature", "of": {"carriers": "electrons"}, "method": {"name": "Boltzmann equation at a constant relaxation time, on HSE06's bands with spin–orbit coupling, as our own script fitted them to its levels and r²SCAN's", "program": "The DFT code and BoltzTraP2 26.3.1", "known_error": "In our tests on five undoped semimetals at 300 K, it had the wrong sign in two, and missed the measured coefficients by 8 to 79 μV/K, while it gave another, Fe₂VAl, a false gap of about 1 eV. In later tests with the DFT code on ScAs and WSi₂, whose bands overlap by over 1 eV, it had the right signs, and missed their small coefficients by up to 7 μV/K. In our tests on 16 doped crystals with gaps under 1 eV in r²SCAN, it missed 66 measured coefficients by 20 μV/K in the median, and nine in ten by under 70. Our checks add no k-points between the lines that a note describes, so a value can occasionally be off by several times what they show, above all where many bands cross near an edge, as in a supercell."}, "notes": ["The undoped values hang on the gap, and the coefficient above all on the assumption that electrons and holes have the same relaxation time.", "Each mass is that of one parabolic band with as many electrons and the same conductivity or Seebeck coefficient. Those are of the electrons alone, and count the undoped crystal's own among them.", "While one sign of carrier conducts, the coefficient depends on how the relaxation time changes with energy, and not on its length. The second set of values has scattering in proportion to the density of states, which in doped crystals missed measurements by more, nearly always falling short, and sometimes had the wrong sign.", "Doping only moves the Fermi level in the static crystal's bands, which is crude at 10²¹ per cm³. Phonon drag and polarons are left out, and whether the crystal can be so doped or so heated isn't calculated.", "The remaining notes are on the crystal's structure and ground state.", "Without spin–orbit coupling, the gap in r²SCAN+rVV10 of a compound of Pb, Bi or Po can be far wider than the real one, as it is in PbTe and Bi₂Te₃.", "With spin–orbit coupling a gap in r²SCAN+rVV10 is usually too narrow, so it needn't be nearer the real one than the gap without."], "caution": "Some of these results are doubtful; see the notes after them.", "values": {"net_doping_per_cm3": [1e+18, 1e+19, 1e+20, 1e+21], "seebeck_coefficient_microvolt_per_K": {"300 K": [-150, -152, -40, null], "600 K": [-46, -125, -86, null], "900 K": [-43, -76, -120, null]}, "seebeck_coefficient_with_scattering_by_density_of_states_microvolt_per_K": {"300 K": [null, -126, 14, null], "600 K": [-80, -103, -12, null], "900 K": [-75, -78, -39, null]}, "seebeck_coefficient_by_axis_microvolt_per_K": {"a": {"300 K": [-150, -153, -40, null], "600 K": [-54, -130, -85, null], "900 K": [-56, -86, -118, null]}, "c": {"300 K": [-145, -116, -68, null], "600 K": [204, 41, -130, null], "900 K": [212, 163, -184, null]}}, "conductivity_over_relaxation_time_1e18_per_ohm_m_s": {"300 K": [0.25, 1.2, 7.5, null], "600 K": [1.1, 1.5, 7.3, null], "900 K": [2.6, 2.8, 7.0, null]}, "conductivity_over_relaxation_time_by_axis_1e18_per_ohm_m_s": {"a": {"300 K": [0.36, 1.7, 11, null], "600 K": [1.7, 2.2, 11, null], "900 K": [3.7, 4.0, 10, null]}, "c": {"300 K": [0.02, 0.086, 0.35, null], "600 K": [0.12, 0.11, 0.38, null], "900 K": [0.36, 0.32, 0.5, null]}}, "undoped_seebeck_coefficient_microvolt_per_K": {"300 K": -44, "600 K": -32, "900 K": -39}, "undoped_seebeck_coefficient_with_scattering_by_density_of_states_microvolt_per_K": {"300 K": null, "600 K": -74, "900 K": -75}, "undoped_seebeck_coefficient_by_axis_microvolt_per_K": {"a": {"300 K": -44, "600 K": -41, "900 K": -52}, "c": {"300 K": -64, "600 K": 222, "900 K": 216}}, "undoped_conductivity_over_relaxation_time_1e18_per_ohm_m_s": {"300 K": 0.21, "600 K": 1.1, "900 K": 2.6}, "undoped_conductivity_over_relaxation_time_by_axis_1e18_per_ohm_m_s": {"a": {"300 K": 0.31, "600 K": 1.6, "900 K": 3.7}, "c": {"300 K": 0.017, "600 K": 0.12, "900 K": 0.37}}, "undoped_carriers_of_each_sign_per_cm3": {"300 K": 9.7e+17, "600 K": 6.6e+18, "900 K": 2e+19}, "fermi_level_above_the_conduction_band_bottom_eV": {"300 K": [-0.02, 0.04, 0.23, null], "600 K": [-0.02, 0.02, 0.21, null], "900 K": [0.0, 0.02, 0.18, null]}, "conductivity_mass_in_electron_masses": {"300 K": [0.23, 0.24, 0.38, null], "600 K": [0.27, 0.28, 0.39, null], "900 K": [0.33, 0.34, 0.41, null]}, "seebeck_mass_in_electron_masses": {"300 K": [0.32, 0.3, 0.29, null], "600 K": [0.28, 0.28, 0.33, null], "900 K": [0.3, 0.31, 0.36, null]}, "highest_power_factor_over_relaxation_time_1e10_W_per_m_K2_s": {"300 K": 2.7, "600 K": 5.9, "900 K": 13}, "doping_at_that_power_factor_per_cm3": {"300 K": 1e+19, "600 K": 2e+20, "900 K": 6e+20}, "seebeck_coefficient_at_that_power_factor_microvolt_per_K": {"300 K": -152, "600 K": -69, "900 K": -71}, "with_a_coefficient_of_at_least_100_microvolt_per_K": {"highest_power_factor_over_relaxation_time_1e10_W_per_m_K2_s": {"600 K": 5.2, "900 K": 12}, "doping_at_that_power_factor_per_cm3": {"600 K": 6e+19, "900 K": 2e+20}, "seebeck_coefficient_at_that_power_factor_microvolt_per_K": {"600 K": -101, "900 K": -101}}, "gap_of_these_bands_eV": 0.06}, "structure": {"cell": {"a": 4.302, "c": 24.113}, "sites": [["Bi", "2d", "1/3", "2/3", 0.1562], ["Bi", "2d", "1/3", "2/3", 0.4291], ["Ge", "1a", 0, 0, 0], ["Te", "2c", 0, 0, 0.229], ["Te", "2d", "1/3", "2/3", 0.6437], ["Te", "2d", "1/3", "2/3", 0.9312], ["S", "1b", 0, 0, 0.5]], "relaxed_in": "r²SCAN+rVV10", "starting_structure": "a calculated one, made by putting other elements into a structure from the Materials Project or the Crystallography Open Database and relaxing it with the learned potential PET-OMat"}, "ground_state": {"method": "r²SCAN+rVV10", "program": "dft", "energy_above_hull_meV_per_atom": 18, "magnetic_order": "none"}, "notes_on_the_results": {"notes": ["The bands are r²SCAN's, corrected by a fit to HSE06's own levels at 34 k-points. Near the edges the fit misses a point that is left out of it by about 7 meV, on average.", "The bands have a gap of 0.06 eV, against next to no gap or overlap in r²SCAN with spin–orbit coupling. A narrow gap or an overlap can change much with the method, and these results with it. HSE06 was made self-consistent on a thin k-mesh, which can widen a narrow gap by about 0.05 eV.", "The sums count the calculated bands' states within 1.2 eV of the band edges, with BoltzTraP2's limit on the Fermi function's argument (fd._FD_XMAX) set to 60. For the second set, our script finds the mean squared velocity at each energy in bins of 0.005 meV, on up to eight randomly shifted k-meshes.", "BoltzTraP2 interpolated the bands from 601 k-points that symmetry leaves distinct, and misses further points near the edges by about 2 meV. The crystal's lattice planes lie up to 24.1 Å apart, so each k-point near a band edge was put on a line of 16 across the zone, at right angles to those planes. As a check, the sums were repeated with lines of half as many, and with a Fourier series that is smoother from one line to the next, and on a coarser mesh of the interpolated bands, each time with other random shifts. That changes the given tables of Seebeck coefficients and conductivities by 5% or less, with a coefficient's size taken as at least 86 μV/K and at most 500. Any that it changes by over 5%, or doesn't give, is null, as is an axis's coefficient wherever its conductivity is. So is any mass or power factor that rests on one, or itself changes by over 10%, or whose best doping isn't settled.", "The undoped crystal's own electrons and holes change the coefficient by 10 μV/K or more up to 10¹⁸ per cm³ at 300 K, up to 10¹⁹ at 600 K and up to 10¹⁹ at 900 K, and the second set's often at heavier doping and lower temperature too. Those values hang on the gap, and on giving electrons and holes the same relaxation time.", "A Seebeck coefficient is also null where the Fermi level would lie over 0.5 eV beyond the gap, which wasn't calculated.", "The values without an axis are for grains of all orientations side by side. It can conduct under 5% as well along c as it does at best, so the coefficient there is of little use, and a few carriers of the other sign can set it.", "The highest power factor is sought among the dopings of 10¹⁷ to 10²¹ per cm³ that give the coefficient the carriers' own sign, and leave the Fermi level within 0.5 eV of the gap. At 900 K it is still rising at one of those limits. At 600 and 900 K its coefficient is under 100 μV/K in size, so the carriers' own conduction of heat would leave a poor thermoelectric."]}, "run_times": {"this_property": ["r²SCAN single point, 2 runs (12 atoms): 4 s (27 k-points) and 23 s (144 k-points) on 4 vCPUs (Intel Xeon).", "r²SCAN single point with band energies (12 atoms, 98 k-points, bands at 71 k-points): 12 s on 16 vCPUs (AMD EPYC).", "r²SCAN single point with band energies (12 atoms, 98 k-points, bands at 4 k-points): 8 s on 4 vCPUs (Intel Xeon 6975P-C).", "r²SCAN+SOC single point with band energies, 5 runs (12 atoms, 98 k-points): from 12 s (bands at 3 k-points) to 51 s (bands at 32 k-points) on 16 vCPUs, summing to 2.6 min.", "Gaussian-process model of a hybrid's correction to the bands, 3 runs: 1 s each on 4 vCPUs (Intel Xeon), summing to 3 s.", "HSE06+SOC single point with band energies, 4 runs (12 atoms, 16 k-points, light settings): from 2.3 min to 5.3 min (both of those: bands at 6 k-points) on 32 vCPUs (Intel Xeon), summing to 13 min.", "r²SCAN+SOC single point with band energies, 7 runs (12 atoms, 98 k-points): from 46 s (bands at 75 k-points) to 2.7 min (bands at 76 k-points) on 16 vCPUs (Intel Xeon), summing to 12 min.", "BoltzTraP2, band interpolation and Boltzmann transport, 4 runs (12 atoms, 11 bands): from 18 s (305 irreducible k-points) to 45 s (601 irreducible k-points) on 4 vCPUs (AMD EPYC), summing to 2.3 min.", "Together these used 11 vCPU-hours."]}}